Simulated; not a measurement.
{"formula": "Ba4SrPt", "space_group": "Cmcm", "property": "magnetic moments under pressure", "method": {"name": "r²SCAN, from cells of slightly less and more volume with the shape and atoms relaxed, at 0 K", "program": "dft", "known_error": "In our tests of r²SCAN on three strongly magnetic metals, the net moment's fall with pressure was within 12% of the measured one in two of them, but three times too small in YFe₂, and in 29 crystals whose d ln m/d ln V was 1 or more, another meta-GGA found no magnetic order in half, and typically differed by a factor of two in the rest."}, "notes": ["The values leave out spin–orbit coupling.", "The remaining notes are on the crystal's structure and ground state.", "r²SCAN can give a metal moments that are too large, or that the real one lacks, and can choose the wrong order."], "caution": "Some of these results are doubtful; see the notes after them.", "structure": {"cell": {"a": 6.557, "b": 22.405, "c": 8.961}, "sites": [["Ba", "4a", 0, 0, 0], ["Ba", "4c", 0, 0.3992, 0.25], ["Ba", "8f", 0, 0.1941, 0.5087], ["Sr", "4c", 0, 0.6121, 0.25], ["Pt", "4c", 0, 0.9023, 0.25]], "relaxed_in": "r²SCAN", "starting_structure": "a calculated one from the Alexandria database"}, "values": {"log_moment_slope_with_log_volume": -0.33, "hydrostatic_bulk_modulus_GPa": 13.0}, "ground_state": {"method": "r²SCAN", "program": "dft", "energy_above_hull_meV_per_atom": 35, "magnetic_order": "ferromagnetic", "kind_of_order_is_decided_in_this_method": false}, "notes_on_the_results": {"notes": ["With 2% less and more volume (steps of 0.02 in ln V), and the shape and atoms relaxed, in the same magnetic order, the pressure changes by +0.27 and −0.25 GPa, which is a bulk modulus of 13.0 GPa. Each 1% of volume changes a by 0.28%, b by 0.35% and c by 0.37%.", "The integral of the spin density's size, which is 0.32 μB per atom, changes by +0.52% when squeezed and by −0.81% when stretched, so d ln m/d ln V is −0.33. The net moment changes by +0.007 and −0.014 μB per formula unit.", "In this method a strain lowers the structure's energy, so it is mechanically unstable, and these results are for it with its symmetry kept.", "The remaining notes are on the crystal's structure and ground state.", "The magnetic order is undecided, since no order with opposed spins was tried."]}, "run_times": {"this_property": ["r²SCAN relaxation in a fixed cell, 8 runs (12 atoms, 160 k-points, spin-polarised): from 1.7 min (2 steps) to 3.5 min (3 steps) on 16 vCPUs, summing to 18 min."]}}